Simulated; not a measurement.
{"formula": "Ti4FeNi", "space_group": "F-43m", "property": "Bader charges", "method": {"name": "r²SCAN, with Bader's analysis of the density", "program": "our DFT code", "known_error": "In our tests on over 100 crystals, our DFT code's and VASP's mean charges of an element differed by 0.01 e in the median, and by about 0.3 e at most, in perchlorates, where our DFT code's match a calculation with all the electrons."}, "notes": ["Sites are numbered by element in the order of the structure's list, and are given only where an element's atoms differ by 0.05 e or more.", "A Bader charge is not an oxidation state: in a salt it's usually smaller, and in an alloy it also counts how the atoms share the space.", "Our own script averages the atoms' charges, and gives any maximum of the density on a bond between two like atoms of a non-metal or metalloid to those atoms.", "Electrons between the atoms, as in an electride, count as an atom's unless the density has a maximum there.", "The remaining notes are on the crystal's structure and ground state.", "r²SCAN puts the magnetic metals Cr, Fe and Co too low in energy beside many of their compounds, so one that has been made can seem unstable, most of all where that element is among its competing phases.", "r²SCAN can give a metal moments that are too large, or that the real one lacks, and can choose the wrong order."], "structure": {"cell": {"a": 11.3}, "sites": [["Ti", "16e", 0.1337, 0.1337, 0.1337], ["Ti", "24f", 0.305, 0, 0], ["Ti", "24g", 0.5643, 0.25, 0.25], ["Fe", "16e", 0.9174, 0.9174, 0.9174], ["Ni", "16e", 0.3484, 0.3484, 0.3484]], "relaxed_in": "r²SCAN", "starting_structure": "a calculated one from the Materials Project"}, "values": {"mean_charges_e": {"Ti": 0.95, "Fe": -1.73, "Ni": -2.08}, "charges_of_unlike_sites_e": {"Ti1": 1.13, "Ti2": 0.99, "Ti3": 0.8}, "mean_basin_volumes_Å3": {"Ti": 12.6, "Fe": 19.5, "Ni": 20.1}}, "ground_state": {"method": "r²SCAN", "program": "our DFT code", "energy_above_hull_meV_per_atom": 8, "magnetic_order": "ferrimagnetic"}, "run_times": {"this_property": ["Our DFT code, r²SCAN single point with Bader charges (24 atoms, 432 k-points, spin-polarised): 4.1 min on 16 vCPUs (Intel Xeon)."]}}